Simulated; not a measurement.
{"formula": "HfV4W", "space_group": "F-43m", "property": "magnetic ground state among collinear orders", "method": {"name": "r²SCAN", "program": "dft", "known_error": "On metals of V to Ni other than oxides and halides in our tests, it told rightly whether a magnet has a net moment or is an antiferromagnet in 82 of 96, made strong magnets' net moments 14% too large on average, and gave moments to 13 of 22 that have no magnetic order. Its competing phases and elements may have used any of our builds. Put on one zero, their energies agreed within 0.13 meV per atom in nine of ten, but about one magnetic run in fifty ended in another state."}, "notes": ["The moments are spins alone, and a site's is that within a sphere whose radius is about 0.4 of its atom's shortest bond.", "The values with spin–orbit coupling rest on a further run, with no atom moved and the spins started along c. All the others leave it out.", "This is the lowest state found from seven collinear starts."], "caution": "Some of these results are doubtful; see the notes after them.", "values": {"magnetic_order": "ferromagnetic", "kind_of_order_is_decided_in_this_method": false, "net_moment_μB_per_formula_unit": 0.3, "magnetisation_T": 0.038, "site_moments_μB": {"V": 0.04}, "spin_polarisation_at_fermi_level_percent": -18, "with_spin_orbit": {"net_spin_moment_μB_per_formula_unit": 0.21}, "without_it_on_the_same_k_points": {"net_spin_moment_μB_per_formula_unit": 0.72}}, "structure": {"cell": {"a": 7.113}, "sites": [["Hf", "4a", 0, 0, 0], ["V", "16e", 0.6254, 0.6254, 0.6254], ["W", "4c", 0.25, 0.25, 0.25]], "relaxed_in": "r²SCAN", "starting_structure": "a calculated one from the Alexandria database"}, "ground_state": {"method": "r²SCAN", "program": "dft", "energy_above_hull_meV_per_atom": 26}, "notes_on_the_results": {"notes": ["Its moments are too faint for the states to be ranked, so the kind of order isn't decided.", "The polarisation is averaged over about 0.1 eV, and is negative since it favours the minority spin.", "DFT often gives a metal weak moments that the real one lacks, so this one's may not be real.", "Its states at the Fermi level have no value with spin–orbit coupling, since the ground state and the further runs with it and without it don't all have the same net moment, which may or may not be the coupling's doing."]}}